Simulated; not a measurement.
{"formula": "As2S3", "space_group": "P2_1/c", "property": "pair of antisites", "of": {"defect": "As and S on each other's sites", "charge": 0}, "method": {"name": "r²SCAN+rVV10 supercell, relaxed in a fixed cell", "program": "dft", "known_error": "It wasn't checked against measurement; in seven tests a larger cell changed it by up to 0.34 eV, and may change it by more where the two atoms aren't neighbours or leave their sites."}, "notes": ["Two nearby atoms of unlike elements, from among As and S, were exchanged in a supercell of 60 atoms that repeats every 10.5 Å, and all atoms were relaxed in the fixed cell.", "Only the neutral defect was calculated, though in a crystal with a gap a charged one may cost less.", "An element's sites are numbered in the order in which the structure lists them.", "The remaining notes are on the crystal's structure and ground state.", "The gap in r²SCAN+rVV10 is typically 20 to 30% too narrow, by our tests."], "structure": {"cell": {"a": 4.28, "b": 9.634, "c": 12.196, "beta": 110.06}, "sites": [["As", "4e", 0.0988, 0.3074, 0.2342], ["As", "4e", 0.3759, 0.179, 0.0129], ["S", "4e", 0.0572, 0.706, 0.1224], ["S", "4e", 0.1669, 0.1027, 0.1516], ["S", "4e", 0.3868, 0.6222, 0.9006]], "relaxed_in": "r²SCAN+rVV10", "starting_structure": "a measured one from the Crystallography Open Database"}, "values": {"energy_to_exchange_two_nearby_atoms_eV": 1.61}, "ground_state": {"method": "r²SCAN+rVV10", "program": "dft", "energy_above_hull_meV_per_atom": 0, "magnetic_order": "none"}, "notes_on_the_results": {"notes": ["The cheapest pair is As2–S3 (2.25 Å), whose exchange takes 1.61 eV.", "The mean distance to the atoms that were nearest to each site goes from 2.28 to 2.53 Å with S on As2's site and from 2.26 to 2.36 Å with As on S3's site. The distances that shorten by 0.4 Å or more, to under 3.6 Å, are 1 As–As from 3.24 to 2.70 Å, 1 As–S from 3.52 to 2.92 Å, 1 As–S from 3.69 to 3.13 Å, 1 As–S from 4.28 to 3.43 Å, 1 As–S from 4.02 to 3.46 Å and 1 S–S from 3.85 to 3.33 Å. Besides, 2 As and 2 S move by 0.7 to 0.8 Å.", "The crystal's gap in r²SCAN+rVV10 is 2.08 eV, and the swap leaves 2.0 empty states in it, about 1.7 eV above the valence band.", "A learned potential (PET-OMat) gave DFT its first guesses, and found no other low minimum by pushing the atoms around this pair, leaving aside any in which it goes back. Also relaxed: As1–S1 (2.29 Å), 0.28 eV higher; As2–S1 (2.30 Å), 0.30 eV higher; As2–S2 (2.29 Å), 0.33 eV higher; As1–S2 (2.28 Å), 0.36 eV higher; As1–S3 (2.27 Å), 0.43 eV higher. The relaxation kept any symmetry that the pair has, which may be all that stops its atoms from going back."]}, "run_times": {"this_property": ["The learned potential PET-OMat, relaxations of a supercell with an antisite pair (60 atoms, 6 defect positions): 37 s on 16 vCPUs (Intel Xeon).", "r²SCAN+rVV10 relaxation in a fixed cell, 7 runs (60 atoms, 6 k-points): from 2.3 min (4 steps) to 7.0 min (8 steps) on 16 vCPUs (AMD EPYC), summing to 31 min.", "r²SCAN+rVV10 single point, 14 runs: from 14 s (20 atoms, 54 k-points) to 4.3 min (60 atoms, 6 k-points, spin-polarised) on 16 vCPUs (AMD EPYC), summing to 29 min.", "r²SCAN+rVV10 single point (20 atoms, 18 k-points): 13 s on 4 vCPUs (AMD EPYC).", "Together these used 16 vCPU-hours.", "Its runs, timed or not, include those on the perfect crystal."]}}